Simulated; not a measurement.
{"formula": "V3RhIr2", "space_group": "P4/mmm", "property": "relaxed structure and formation energy", "method": {"name": "r²SCAN", "program": "dft", "known_error": "On magnetic metals in our tests, it missed measured formation enthalpies by 0.08 eV per atom and volumes by 2% on average. Its competing phases and elements may have used any of our builds. Put on one zero, their energies agreed within 0.13 meV per atom in nine of ten, but about one magnetic run in fifty ended in another state."}, "notes": ["A learned potential took the relaxation's first steps, and DFT finished it. No distortion of lower symmetry was looked for, except any that an order of spins or orbitals brings, so the crystal may be unstable against one.", "The values with spin–orbit coupling rest on a further run, with no atom moved and the spins started along c. All the others leave it out.", "The hull is built from a list of measured and predicted phases of these elements, in the same method. Most of those were relaxed by a learned potential and then loosely by DFT, which in a few left the potential's cell as it was.", "In our tests the cohesive energies of 22 transition metals missed by 0.4 eV per atom on average, and a compound carries its elements' errors in proportion.", "The states at the Fermi level are averaged over about 0.1 eV.", "A label such as V1 counts that element's sites, in the structure's order.", "The formation energy is relative to bcc V, fcc Rh and fcc Ir.", "Our list of phases has no other structure of this formula, so none was compared."], "caution": "Some of these results are doubtful; see the notes after them.", "values": {"formation_energy_eV_per_atom": -0.507, "energy_above_hull_meV_per_atom": 49, "cohesive_energy_eV_per_atom": 6.12, "band_gap_eV": 0.0, "states_at_fermi_level_per_eV_per_atom": 0.86, "unenhanced_sommerfeld_coefficient_mJ_per_K2_per_mol_of_atoms": 2.02, "density_g_per_cm3": 12.96, "volume_Å3_per_atom": 13.67, "magnetic_order": "ferromagnetic", "kind_of_order_is_decided_in_this_method": false, "net_moment_μB_per_formula_unit": 1.84, "formation_energy_with_spin_orbit_eV_per_atom": -0.507, "band_gap_with_spin_orbit_eV": 0.0, "states_at_fermi_level_with_spin_orbit_per_eV_per_atom": 0.85, "dimensions_of_bonding": 3, "is_polar": false, "nearest_neighbours_Å": {"V–Ir": 2.63, "V–Rh": 2.66}, "neighbours": {"V1": "8 Ir at 2.67 Å and 4 V at 2.75 Å [cuboctahedron]", "V2": "4 Ir at 2.63 Å, 4 Rh at 2.66 Å and 4 V at 2.75 Å [cuboctahedron]", "Rh": "8 V at 2.66 Å and 4 Rh at 2.75 Å [cuboctahedron]", "Ir": "8 V (4 at 2.63 and 4 at 2.67 Å) and 4 Ir at 2.75 Å [cuboctahedron]"}, "shortest_distances_of_other_pairs_Å": {"Rh–Ir": 3.58}, "lowest_mixture_of_other_formulas": [{"formula": "VIr", "space_group": "Cmmm", "share_of_atoms": 0.556, "formation_energy_eV_per_atom": -0.605, "structure_is_from": "the Materials Project"}, {"formula": "V3Ir", "space_group": "Pm-3n", "share_of_atoms": 0.222, "formation_energy_eV_per_atom": -0.563, "structure_is_from": "the Materials Project"}, {"formula": "VRh3", "space_group": "P6_3/mmc", "share_of_atoms": 0.222, "formation_energy_eV_per_atom": -0.424, "structure_is_from": "the Materials Project"}], "energy_above_that_mixture_meV_per_atom": 49}, "structure": {"cell": {"a": 2.752, "c": 10.831}, "sites": [["V", "1a", 0, 0, 0], ["V", "2g", 0, 0, 0.3331], ["Rh", "1d", 0.5, 0.5, 0.5], ["Ir", "2h", 0.5, 0.5, 0.1693]], "relaxed_in": "r²SCAN", "before_relaxation": {"source": "a calculated one from the Alexandria database", "space_group": "P4/mmm", "cell": {"a": 2.743, "c": 11.053}, "sites": [["V", "1a", 0, 0, 0], ["V", "2g", 0, 0, 0.3333], ["Rh", "1d", 0.5, 0.5, 0.5], ["Ir", "2h", 0.5, 0.5, 0.1678]]}}, "notes_on_the_results": {"notes": ["The VRh₃ in the mixture lies 9 meV per atom below a measured form, which is in space group Pm-3m (COD 1523066).", "The magnetic order is undecided, since the lowest states are too close to rank with confidence. DFT often gives a metal weak moments that the real one lacks, so this one's may not be real."]}, "run_times": {"relaxation_and_ground_state": ["The learned potential PET-OMat, first guess at the structure, which DFT may not use (6 atoms): 10 s on 4 vCPUs (AMD EPYC).", "r²SCAN single point, 17 runs: from 6 s (6 atoms, 588 k-points, light settings) to 35 s (6 atoms, 1,296 k-points, spin-polarised) on 4 vCPUs (AMD EPYC), summing to 5.2 min.", "r²SCAN single point, 5 runs (12 atoms, spin-polarised): from 13 s (300 k-points, light settings) to 36 s (540 k-points) on 16 vCPUs (AMD EPYC), summing to 1.7 min.", "r²SCAN relaxation, 6 runs (spin-polarised): from 7 s (6 atoms, 484 k-points, 2 steps) to 47 s (12 atoms, 540 k-points, 4 steps) on 16 vCPUs (AMD EPYC), summing to 1.8 min.", "r²SCAN relaxation (6 atoms, 484 k-points, 5 steps): 10 s on 4 vCPUs (AMD EPYC).", "r²SCAN single point, 2 runs (12 atoms, 294 k-points, spin-polarised, light settings): 2.2 to 3.5 min each on 4 vCPUs (AMD EPYC).", "r²SCAN relaxation, with its SCF unconverged (12 atoms, 224 k-points, spin-polarised, 1 step): 2.6 min on 16 vCPUs (AMD EPYC).", "r²SCAN relaxation (12 atoms, 224 k-points, spin-polarised, 6 steps): 12 min on 16 vCPUs (AMD EPYC).", "r²SCAN single point with band energies (6 atoms, 1,296 k-points, bands at 255 k-points, spin-polarised): 17 s on 16 vCPUs (AMD EPYC).", "r²SCAN single point with density of states (6 atoms, 363 k-points, 2,904-point k-mesh for the density of states, spin-polarised): 9 s on 16 vCPUs (AMD EPYC).", "r²SCAN+SOC single point with density of states (6 atoms, 363 k-points, 2,904-point k-mesh for the density of states): 15 s on 16 vCPUs (AMD EPYC).", "Together these used 5.6 vCPU-hours."]}}